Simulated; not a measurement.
{"formula": "AgBiIn4S8", "space_group": "R3m", "property": "spin–orbit splittings at the band edges", "method": {"name": "r²SCAN with spin–orbit coupling", "program": "dft", "known_error": "In our tests on 11 semiconductors with no atom heavier than tellurium, r²SCAN's split-off energies were typically 5% under the measured ones (in Carrier and Wei, arXiv:cond-mat/0403409), while its gaps are usually too narrow, and its spin splittings have had only one test against measurement (Sakano et al., arXiv:1205.3005)."}, "notes": ["The bands, and so the gap, were made self-consistent with spin–orbit coupling, with no atom moved.", "Coordinates of k are in the reciprocal axes of the conventional cell.", "The remaining notes are on the crystal's structure and ground state.", "r²SCAN puts Cu's and Ag's filled d levels too high, so such a compound's gap is typically 0.6 to 1.1 eV too narrow, and can close."], "caution": "Some of these results are doubtful; see the notes after them.", "structure": {"cell": {"a": 7.782, "c": 19.203}, "sites": [["Ag", "3a", 0, 0, 0], ["Bi", "3a", 0, 0, 0.3663], ["In", "3a", 0, 0, 0.7494], ["In", "9b", 0.1595, 0.8405, 0.2069], ["S", "3a", 0, 0, 0.1308], ["S", "3a", 0, 0, 0.6152], ["S", "9b", 0.1611, 0.8389, 0.4648], ["S", "9b", 0.1732, 0.8268, 0.9487]], "relaxed_in": "r²SCAN", "starting_structure": "a calculated one from the Alexandria database"}, "values": {"r²SCAN_gap_without_the_coupling_eV": 0.36, "r²SCAN_gap_with_the_coupling_eV": 0.33, "valence_top_at": "near k = (0.17, 0.27, 1.46)", "conduction_bottom_at": "Γ", "valence_spin_splitting_meV": 16, "conduction_spin_splitting_meV": 0, "conduction_spin_splitting_coefficient_α_eV_Å": 0.06}, "ground_state": {"method": "r²SCAN", "program": "dft", "energy_above_hull_meV_per_atom": 22, "magnetic_order": "none"}, "notes_on_the_results": {"notes": ["r²SCAN's gap with the coupling, 0.33 eV, is well under HSE06's with spin–orbit coupling, 0.65, which can make the spin splittings many times too large.", "Without the coupling, neither edge is a threefold level that lies clear of the other bands, so no split-off energy is given.", "Spins at the valence edge: the band's two branches lie 16 meV apart. The edge is a valley away from the k-points at which time reversal makes them meet, so it has no linear coefficient. Of such points the band comes nearest to the edge at the zone-boundary point k = (0, 0.5, 1), 17 meV lower, near which its branches part by 2αk, with α of 0.09 eV Å roughly along [0 0 1], 0.06 along [1 0 0], and next to nothing at right angles to both.", "Spins at the conduction edge: the band's two branches lie within 1 meV of each other. Near Γ they part by 2αk, with a linear coefficient α of 0.06 eV Å across [0 0 1] and next to nothing along it. The spins circle round the point at right angles to k, in Rashba's pattern. Their component along any one axis makes up at most 50% of their squared length, with each direction of k weighted by its splitting squared. Rashba's pattern makes up 100% of the spins' squared length, with the same weights."]}, "run_times": {"this_property": ["r²SCAN+SOC single point with band energies (14 atoms, 4×4×4 k-mesh, with a search for the band edges over many further k-points): 55 s on 16 vCPUs (AMD EPYC)."]}}